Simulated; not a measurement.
{"formula": "AsSe2", "space_group": "C2/m", "property": "surface energy and band edges", "of": {"face": "(1 1 0)", "termination": "As, with Se at 0.20 Å beneath it as cut"}, "method": {"name": "r²SCAN+rVV10 on a slab, with HSE06 for the band edges that are marked so", "program": "dft", "known_error": "In our tests on ten faces, ionisation energies were on average 0.4 eV off in HSE06 and 0.8 in r²SCAN, and up to 1.1 and 1.7 too low (MgO), and seven faces' affinities 0.3 and 0.4 eV off on average, and up to 0.9 and 1.2; the surface energy is untested."}, "notes": ["Layers, chains or molecules can stay where the learned potential left them, with forces under the limit, so the outer atoms' moves are unsure.", "The cut breaks 9.7 As–Se (2.70 to 2.75 Å) bonds per nm², for the two new faces together.", "The slab is bare and stoichiometric. A learned potential (PET-OMat) chose its cut and starting positions, from which r²SCAN+rVV10 relaxed it, with its middle held. A reconstruction may have been missed."], "caution": "Some of these results are doubtful; see the notes after them.", "values": {"surface_energy_J_per_m2": 0.3, "ionisation_energy_eV": 5.23, "electron_affinity_eV": 4.5, "ionisation_energy_hse06_eV": 5.39, "electron_affinity_hse06_eV": 4.29, "gap_at_face_eV": 0.73, "tensile_surface_stress_averaged_over_directions_N_per_m": 0.0, "outer_atoms_move_out_from_slab_middle_A": {"As": -0.16}}, "structure": {"cell": {"a": 14.973, "b": 3.851, "c": 5.711, "beta": 111.29}, "sites": [["As", "4i", 0.1567, 0, 0.0564], ["Se", "4i", 0.2096, 0, 0.7109], ["Se", "4i", 0.4726, 0, 0.1706]], "relaxed_in": "r²SCAN+rVV10", "starting_structure": "a calculated one from the Alexandria database", "slab": {"atoms": 36, "thickness_A": 22.3, "surface_cell": {"a": 5.71, "b": 7.73, "gamma": 110.6}}}, "ground_state": {"method": "r²SCAN+rVV10", "program": "dft", "energy_above_hull_meV_per_atom": 41, "magnetic_order": "none"}, "notes_on_the_results": {"notes": ["Relaxed in a learned potential, the crystal itself gains a little by distorting, which may have lowered this surface energy by up to 0.02 J/m².", "The remaining notes are on the crystal's structure and ground state.", "Another structure of this formula, one from Alexandria in space group C2, lies 26 meV per atom below the crystal.", "At its size, the gap in r²SCAN+rVV10 is typically 20 to 40% too narrow, by our tests, and can be under half the real one."]}, "run_times": {"this_property": ["The learned potential PET-OMat, first guess at the structure, which DFT may not use (6 atoms): 7 s on 4 vCPUs (AMD EPYC).", "The learned potential PET-OMat, screening and relaxations of candidate slabs, 3 runs (at most 128 atoms): from 41 s (1 face) to 3.5 min (14 faces) on 16 vCPUs, summing to 4.9 min.", "r²SCAN+rVV10 relaxation in a fixed cell, 6 runs (cell with vacuum): from 13 s (18 atoms, 18 k-points, 6 steps) to 83 s (42 atoms, 12 k-points, 6 steps) on 16 vCPUs, summing to 5.2 min.", "r²SCAN+rVV10 single point, 9 runs (cell with vacuum): from 13 s (30 atoms, 6 k-points) to 39 s (36 atoms, 20 k-points) on 16 vCPUs, summing to 3.6 min.", "r²SCAN+rVV10 single point, 3 runs (6 atoms): from 20 s (180 k-points) to 22 s (224 k-points) on 4 vCPUs (Intel Xeon), summing to 62 s.", "r²SCAN+rVV10 single point with band energies, 3 runs (cell with vacuum): from 26 s (24 atoms, 32 k-points, bands at 35 k-points) to 1.8 min (36 atoms, 20 k-points, bands at 29 k-points) on 16 vCPUs, summing to 3.4 min.", "r²SCAN+rVV10 single point with band energies (6 atoms, 135 k-points, bands at 1 k-point): 10 s on 4 vCPUs (Intel Xeon).", "HSE06 single point with band energies (6 atoms, 135 k-points, bands at 9 k-points): 22 s on 16 vCPUs (AMD EPYC).", "HSE06 single point, 3 runs (cell with vacuum): from 84 s (18 atoms, 15 k-points) to 2.1 min (24 atoms, 9 k-points) on 16 vCPUs (Intel Xeon), summing to 5.3 min.", "Together these used 6.1 vCPU-hours.", "These runs were for 3 cuts of its faces together."]}}